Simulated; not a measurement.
{"material": "Ni₃Sb on GaN(0001)", "family": "contacts to nitride semiconductors", "design": {"semiconductor": "GaN", "face": "(0001)", "contact": "Ni3Sb"}, "name": "Ni₃Sb on GaN(0001)", "semiconductor": "GaN", "semiconductor_face": "(0001)", "contact": "Ni3Sb", "contact_structure": "relaxed from COD 1537947", "contact_space_group": "Pmmn", "spin": "none, so any magnetic order is left out", "terminating_element": null, "segregated_element": null, "method": "Periodic cells of alternating semiconductor and contact, each with two interfaces and its own orientation of the contact, which takes the strain. The learned potential PET-MAD chose each cell's endings and arrangement. Our DFT code then relaxed all but the semiconductor's middle in r²SCAN (PAW, 480 eV). A barrier joins r²SCAN's Fermi level to the bulk's HSE06 band edges through the electrostatic potential in that middle, with spin–orbit coupling in the valence edge. It is the named face's, and the interface energy is the mean of that face's and the opposite one's. The interface energy is against the bulk semiconductor and the strained contact, whose strain energy is the learned potential's, at the chemical potentials given, which are in the middle of any range that is left free, and against the pure element for any added atoms. That with no reservoir has each cell at the potentials that favour it least, of those that the two crystals allow. A relaxation has settled once its forces are under 0.12 eV/Å and the next step promises under 0.03 eV, or once they are under 0.35 eV/Å and two steps have gained under 0.03 eV.", "check_against_measurements": {"summary": "This method failed its comparison with measurements on such contacts. Against published electron barriers of 13 contacts on GaN and AlN, it was 1.16 eV off (root mean square), though studies of n-type and p-type layers differ by more than that among themselves. Within one study, the difference between two contacts was 1.00 eV off, which is worse than the 0.42 eV of predicting none. AlGaN₂, BN, most compounds and interface energies are unchecked. That comparison came before the search was made to favour stoichiometric faces, and a rerun of most of its cases was still worse than predicting none. The calculated gaps of GaN and AlN are 3.15 and 5.61 eV, against a measured 3.43 (Liu et al., MRS Proceedings) and 6.02 (Physical Review B 82, 075208, 2010). So these values are this method's, and aren't known to be a real contact's.", "properties": {}}, "notes": ["on this polar face the barrier is rough, as the potential's slope in the semiconductor's middle is followed in a straight line to the face", "every interface is clean and at 0 K; the search lets the outer 3 to 4 Å of each crystal mix, which for a reactive metal can take up most or all of the contact, as that may be only 11 Å thick", "the search is short and can miss the lowest arrangement, and the barriers have no image lowering or band bending", "the k-mesh is shifted to leave out the zone's centre, so states at a band's very edge aren't sampled; a negative barrier means that the Fermi level lies in the band, and its size is rough", "VASP supplied the band edges' small steps from the k-mesh to the true extrema, and the spin–orbit shift", "in choosing the cells, any more or less N than a stoichiometric face has was priced at whichever end of the semiconductor's range of chemical potentials favours it least", "the search could add or remove outer atoms, so the element that meets the contact needn't be the one that usually ends this face"], "caution": "Some of these results are doubtful; see the notes after them.", "electron_barrier_eV": 0.67, "hole_barrier_eV": 2.48, "hse06_band_gap_eV": 3.15, "interface_energy_J_per_m2": 1.52, "interface_energy_with_no_reservoir_J_per_m2": 1.59, "values_are": "means over the cells", "cells_without_a_result": 0, "barrier_standard_error_eV": 0.21, "barrier_standard_error_is": "from these cells' scatter", "chemical_potentials_against_the_elements_eV": {"Ga": -0.65, "N": -0.65, "Ni": -0.07, "Sb": -0.2}, "cells": [{"contact_face": "(011)", "contact_strains_percent": [5.6, -0.7], "area_angstrom2": 61.6, "formula": "Ga63N63Ni40Sb16", "electron_barrier_eV": 0.85, "hole_barrier_eV": 2.3, "interface_energy_J_per_m2": 1.38, "rough_electron_barrier_at_the_opposite_face_eV": 1.31, "k_mesh": [4, 4, 1], "largest_force_eV_per_angstrom": 0.087, "relaxation_settled": true, "thickest_mixed_layer_angstrom": 0.0, "contact_atoms": 56, "contact_atoms_over_3.6_angstrom_from_the_semiconductors": 40, "structure_from_the_learned_potential": {"lattice_angstrom": [[-1.594, 8.284, 0.0], [-6.377, -5.523, 0.0], [2.949, 0.28, 36.288]], "species": ["Ni", "Ni", "Ni", "Ni", "Ni", "Ni", "Ni", "Ni", "Ni", "Sb", "Sb", "Sb", "Sb", "Ni", "Ni", "Ni", "N", "N", "N", "N", "N", "N", "N", "Ga", "Ga", "Ga", "Ga", "Ga", "Ga", "Ga", "N", "N", "N", "N", "N", "N", "N", "Ga", "Ga", "Ga", "Ga", "Ga", "Ga", "Ga", "N", "N", "N", "N", "N", "N", "N", "Ga", "Ga", "Ga", "Ga", "Ga", "Ga", "Ga", "N", "N", "N", "N", "N", "N", "N", "Ga", "Ga", "Ga", "Ga", "Ga", "Ga", "Ga", "N", "N", "N", "N", "N", "N", "N", "Ga", "Ga", "Ga", "Ga", "Ga", "Ga", "Ga", "N", "N", "N", "N", "N", "N", "N", "Ga", "Ga", "Ga", "Ga", "Ga", "Ga", "Ga", "N", "N", "N", "N", "N", "N", "N", "Ga", "Ga", "Ga", "Ga", "Ga", "Ga", "Ga", "N", "N", "N", "N", "N", "N", "N", "Ga", "Ga", "Ga", "Ga", "Ga", "Ga", "Ga", "N", "N", "N", "N", "N", "N", "N", "Ga", "Ga", "Ga", "Ga", "Ga", "Ga", "Ga", "Ni", "Sb", "Ni", "Sb", "Sb", "Sb", "Ni", "Ni", "Ni", "Ni", "Ni", "Ni", "Ni", "Ni", "Ni", "Ni", "Ni", "Ni", "Sb", "Sb", "Sb", "Sb", "Ni", "Ni", "Ni", "Ni", "Ni", "Ni", "Ni", "Ni", "Ni", "Ni", "Ni", "Ni", "Sb", "Sb", "Sb", "Sb", "Ni", "Ni"], "cartesian_positions_angstrom": [[-4.502, -2.062, -15.292], [-1.37, 0.76, -15.237], [-3.971, 0.425, -14.848], [-0.678, 3.25, -14.838], [-4.516, 4.37, -14.232], [-7.623, 1.548, -14.19], [-2.292, -1.453, -14.03], [-5.37, -4.241, -14.04], [-2.814, 2.311, -13.705], [-2.456, 5.046, -12.915], [-5.19, 2.225, -12.944], [-4.696, -2.168, -12.788], [-0.952, 0.447, -12.752], [-6.248, -0.114, -12.609], [-3.48, 0.099, -12.524], [-0.938, 2.99, -12.462], [-4.844, 2.736, -10.762], [-3.115, 5.474, -10.76], [-0.091, 0.022, -10.704], [-6.368, -0.001, -10.658], [-4.731, -2.728, -10.666], [-1.539, 2.786, -10.628], [-3.208, -0.005, -10.624], [-3.175, 1.858, -10.118], [-4.738, 4.578, -10.142], [-6.437, 1.839, -10.084], [-1.629, -0.968, -10.052], [-6.348, -3.675, -10.024], [-1.552, 4.599, -9.986], [-4.787, -0.879, -9.976], [-4.769, 4.598, -8.16], [-3.187, 1.854, -8.131], [-6.388, 1.848, -8.122], [-1.599, -0.937, -8.099], [-6.358, -3.685, -8.08], [-1.588, 4.61, -8.053], [-4.787, -0.919, -8.045], [-4.781, 2.764, -7.49], [-1.593, 2.757, -7.463], [-3.182, 0.017, -7.467], [-1.599, 8.277, -7.461], [-3.197, 5.514, -7.454], [-4.76, -2.771, -7.459], [-6.377, 0.016, -7.438], [-4.776, -2.766, -5.509], [-6.375, 0.005, -5.495], [-3.183, 0.006, -5.512], [-4.783, 2.762, -5.528], [-0.0, -0.003, -5.511], [-1.592, 2.76, -5.51], [-3.194, 5.521, -5.506], [-6.374, -3.683, -4.872], [-1.595, 4.602, -4.87], [-4.776, -0.92, -4.872], [-6.374, 1.846, -4.868], [-1.594, -0.92, -4.869], [-3.188, 1.844, -4.872], [-4.782, 4.597, -4.867], [-6.377, -3.682, -2.917], [-1.594, 4.602, -2.917], [-4.783, -0.92, -2.917], [-6.377, 1.841, -2.917], [-1.594, -0.92, -2.917], [-3.188, 1.841, -2.917], [-4.783, 4.602, -2.917], [-4.783, -2.761, -2.277], [-6.377, 0.0, -2.277], [-3.188, 0.0, -2.277], [-4.783, 2.761, -2.277], [0.0, 0.0, -2.277], [-1.594, 2.761, -2.277], [-3.188, 5.522, -2.277], [-4.783, -2.761, -0.32], [-6.377, 0.0, -0.32], [-3.188, 0.0, -0.32], [-4.783, 2.761, -0.32], [0.0, 0.0, -0.32], [-1.594, 2.761, -0.32], [-3.188, 5.522, -0.32], [-6.377, -3.682, 0.32], [-1.594, 4.602, 0.32], [-4.783, -0.92, 0.32], [-6.377, 1.841, 0.32], [-1.594, -0.92, 0.32], [-3.188, 1.841, 0.32], [-4.783, 4.602, 0.32], [-6.377, -3.682, 2.277], [-1.594, 4.602, 2.277], [-4.783, -0.92, 2.277], [-6.377, 1.841, 2.277], [-1.594, -0.92, 2.277], [-3.188, 1.841, 2.277], [-4.783, 4.602, 2.277], [-4.783, -2.761, 2.917], [-6.377, 0.0, 2.917], [-3.188, 0.0, 2.917], [-4.783, 2.761, 2.917], [0.0, 0.0, 2.917], [-1.594, 2.761, 2.917], [-3.188, 5.522, 2.917], [-4.785, -2.764, 4.876], [-6.38, -0.003, 4.877], [-3.19, -0.002, 4.874], [-4.786, 2.761, 4.883], [-0.004, 0.005, 4.882], [-1.592, 2.757, 4.878], [-3.189, 5.523, 4.88], [-6.375, -3.678, 5.516], [-1.596, 4.596, 5.502], [-4.783, -0.923, 5.494], [-6.384, 1.838, 5.499], [-1.596, -0.918, 5.502], [-3.186, 1.838, 5.497], [-4.786, 4.607, 5.503], [-4.783, -0.928, 7.448], [-3.19, 1.832, 7.457], [-1.598, 4.584, 7.466], [-1.6, -0.913, 7.47], [-6.393, 1.832, 7.466], [-4.784, 4.616, 7.474], [-6.371, -3.673, 7.495], [-4.786, 2.76, 8.037], [-6.373, -0.024, 8.074], [-3.173, 5.529, 8.074], [-0.01, 0.005, 8.084], [-3.21, -0.004, 8.092], [-4.777, -2.739, 8.117], [-1.61, 2.75, 8.111], [-4.802, 2.765, 9.99], [-6.368, -0.035, 10.017], [-3.226, -0.022, 10.042], [-3.156, 5.535, 10.048], [-1.621, 2.718, 10.092], [-0.02, 0.003, 10.094], [-4.762, -2.727, 10.123], [-6.369, 1.813, 10.566], [-4.753, 4.599, 10.604], [-1.634, -0.918, 10.673], [-6.365, -3.673, 10.69], [-3.24, 1.802, 10.737], [-1.572, 4.581, 10.744], [-4.808, -0.874, 10.892], [-4.185, 1.382, 12.944], [-3.7, 3.872, 13.061], [-1.218, 4.252, 13.072], [-6.764, 1.094, 13.149], [-2.462, -0.596, 13.329], [-5.865, -3.343, 13.407], [-5.068, -0.879, 13.474], [-2.024, 1.953, 14.001], [-5.706, 3.03, 14.494], [-2.535, 5.814, 14.488], [-3.51, -2.744, 14.624], [-0.266, -0.01, 14.694], [-4.013, 1.017, 15.329], [-0.72, 3.749, 15.325], [-3.382, 3.575, 15.548], [-6.548, 0.761, 15.602], [-2.264, -0.952, 16.02], [-5.438, -3.729, 16.045], [-4.804, -1.212, 16.38], [-1.631, 1.512, 16.46], [-2.158, 5.364, 16.931], [-5.345, 2.609, 16.955], [-4.758, 5.151, 17.19], [-1.567, 7.896, 17.227], [-3.629, 0.614, 17.864], [-6.806, -2.141, 17.766], [-3.01, 3.12, 18.09], [-6.182, 0.358, 18.121], [-1.972, -1.296, 18.51], [-5.157, -4.056, 18.526], [-4.497, -1.563, 18.905], [-1.342, 1.168, 18.951], [-1.794, 4.934, 19.461], [-4.973, 2.178, 19.507], [-4.396, 4.703, 19.722], [-7.558, 1.953, 19.741], [-6.531, -2.447, 20.212], [-3.342, 0.259, 20.396], [-2.713, 2.783, 20.616], [-5.917, 0.03, 20.643]]}, "structure_relaxed_in_r2scan": {"lattice_angstrom": [[-1.594, 8.284, 0.0], [-6.377, -5.523, 0.0], [2.917, 0.247, 36.232]], "species": ["Ni", "Ni", "Ni", "Ni", "Ni", "Ni", "Ni", "Ni", "Ni", "Sb", "Sb", "Sb", "Sb", "Ni", "Ni", "Ni", "N", "N", "N", "N", "N", "N", "N", "Ga", "Ga", "Ga", "Ga", "Ga", "Ga", "Ga", "N", "N", "N", "N", "N", "N", "N", "Ga", "Ga", "Ga", "Ga", "Ga", "Ga", "Ga", "N", "N", "N", "N", "N", "N", "N", "Ga", "Ga", "Ga", "Ga", "Ga", "Ga", "Ga", "N", "N", "N", "N", "N", "N", "N", "Ga", "Ga", "Ga", "Ga", "Ga", "Ga", "Ga", "N", "N", "N", "N", "N", "N", "N", "Ga", "Ga", "Ga", "Ga", "Ga", "Ga", "Ga", "N", "N", "N", "N", "N", "N", "N", "Ga", "Ga", "Ga", "Ga", "Ga", "Ga", "Ga", "N", "N", "N", "N", "N", "N", "N", "Ga", "Ga", "Ga", "Ga", "Ga", "Ga", "Ga", "N", "N", "N", "N", "N", "N", "N", "Ga", "Ga", "Ga", "Ga", "Ga", "Ga", "Ga", "N", "N", "N", "N", "N", "N", "N", "Ga", "Ga", "Ga", "Ga", "Ga", "Ga", "Ga", "Ni", "Sb", "Ni", "Sb", "Sb", "Sb", "Ni", "Ni", "Ni", "Ni", "Ni", "Ni", "Ni", "Ni", "Ni", "Ni", "Ni", "Ni", "Sb", "Sb", "Sb", "Sb", "Ni", "Ni", "Ni", "Ni", "Ni", "Ni", "Ni", "Ni", "Ni", "Ni", "Ni", "Ni", "Sb", "Sb", "Sb", "Sb", "Ni", "Ni"], "cartesian_positions_angstrom": [[-4.494, -1.978, -15.278], [-1.367, 0.839, -15.22], [-3.945, 0.484, -14.836], [-0.645, 3.326, -14.798], [-4.515, 4.431, -14.195], [-7.581, 1.564, -14.154], [-2.252, -1.4, -14.022], [-5.36, -4.222, -14.001], [-2.805, 2.369, -13.662], [-2.446, 5.075, -12.91], [-5.187, 2.249, -12.94], [-4.661, -2.164, -12.777], [-0.933, 0.456, -12.729], [-6.265, -0.127, -12.609], [-3.454, 0.109, -12.529], [-0.909, 2.974, -12.428], [-4.856, 2.731, -10.765], [-3.115, 5.468, -10.76], [-0.102, 0.018, -10.701], [-6.373, -0.013, -10.652], [-4.731, -2.721, -10.66], [-1.55, 2.774, -10.612], [-3.213, -0.005, -10.615], [-3.185, 1.851, -10.114], [-4.743, 4.574, -10.15], [-6.446, 1.827, -10.093], [-1.642, -0.974, -10.052], [-6.351, -3.678, -10.024], [-1.556, 4.591, -9.986], [-4.79, -0.877, -9.973], [-4.772, 4.594, -8.158], [-3.194, 1.851, -8.126], [-6.394, 1.841, -8.123], [-1.605, -0.942, -8.096], [-6.361, -3.688, -8.079], [-1.593, 4.606, -8.05], [-4.791, -0.921, -8.04], [-4.789, 2.762, -7.491], [-1.596, 2.754, -7.462], [-3.186, 0.012, -7.465], [-1.603, 8.272, -7.462], [-3.201, 5.509, -7.452], [-4.762, -2.774, -7.458], [-6.382, 0.011, -7.435], [-4.777, -2.767, -5.505], [-6.377, 0.004, -5.491], [-3.186, 0.004, -5.509], [-4.786, 2.76, -5.526], [-0.003, -0.005, -5.509], [-1.594, 2.757, -5.507], [-3.195, 5.518, -5.502], [-6.376, -3.684, -4.872], [-1.596, 4.6, -4.87], [-4.779, -0.922, -4.873], [-6.377, 1.845, -4.868], [-1.597, -0.922, -4.87], [-3.192, 1.843, -4.873], [-4.784, 4.595, -4.867], [-6.377, -3.682, -2.917], [-1.594, 4.602, -2.917], [-4.783, -0.92, -2.917], [-6.377, 1.841, -2.917], [-1.594, -0.92, -2.917], [-3.188, 1.841, -2.917], [-4.783, 4.602, -2.917], [-4.783, -2.761, -2.277], [-6.377, 0.0, -2.277], [-3.188, 0.0, -2.277], [-4.783, 2.761, -2.277], [0.0, 0.0, -2.277], [-1.594, 2.761, -2.277], [-3.188, 5.522, -2.277], [-4.783, -2.761, -0.32], [-6.377, 0.0, -0.32], [-3.188, 0.0, -0.32], [-4.783, 2.761, -0.32], [0.0, 0.0, -0.32], [-1.594, 2.761, -0.32], [-3.188, 5.522, -0.32], [-6.377, -3.682, 0.32], [-1.594, 4.602, 0.32], [-4.783, -0.92, 0.32], [-6.377, 1.841, 0.32], [-1.594, -0.92, 0.32], [-3.188, 1.841, 0.32], [-4.783, 4.602, 0.32], [-6.377, -3.682, 2.277], [-1.594, 4.602, 2.277], [-4.783, -0.92, 2.277], [-6.377, 1.841, 2.277], [-1.594, -0.92, 2.277], [-3.188, 1.841, 2.277], [-4.783, 4.602, 2.277], [-4.783, -2.761, 2.917], [-6.377, 0.0, 2.917], [-3.188, 0.0, 2.917], [-4.783, 2.761, 2.917], [0.0, 0.0, 2.917], [-1.594, 2.761, 2.917], [-3.188, 5.522, 2.917], [-4.782, -2.77, 4.874], [-6.378, -0.007, 4.874], [-3.187, -0.006, 4.871], [-4.782, 2.757, 4.879], [-0.0, -0.0, 4.877], [-1.589, 2.752, 4.875], [-3.186, 5.518, 4.877], [-6.372, -3.685, 5.52], [-1.594, 4.59, 5.507], [-4.78, -0.929, 5.497], [-6.382, 1.834, 5.503], [-1.593, -0.923, 5.506], [-3.184, 1.833, 5.502], [-4.782, 4.602, 5.509], [-4.778, -0.937, 7.446], [-3.184, 1.825, 7.458], [-1.592, 4.574, 7.464], [-1.594, -0.922, 7.466], [-6.388, 1.824, 7.462], [-4.776, 4.603, 7.472], [-6.363, -3.685, 7.492], [-4.783, 2.746, 8.058], [-6.367, -0.033, 8.082], [-3.167, 5.52, 8.089], [-0.006, -0.007, 8.1], [-3.203, -0.014, 8.1], [-4.768, -2.752, 8.124], [-1.599, 2.738, 8.123], [-4.798, 2.744, 10.005], [-6.36, -0.046, 10.017], [-3.218, -0.028, 10.042], [-3.144, 5.522, 10.049], [-1.599, 2.702, 10.092], [-0.013, -0.016, 10.094], [-4.744, -2.747, 10.113], [-6.37, 1.794, 10.603], [-4.733, 4.578, 10.629], [-1.636, -0.931, 10.704], [-6.342, -3.693, 10.71], [-3.22, 1.794, 10.76], [-1.561, 4.566, 10.758], [-4.798, -0.894, 10.872], [-4.182, 1.416, 12.947], [-3.688, 3.891, 13.083], [-1.214, 4.25, 13.079], [-6.706, 1.042, 13.184], [-2.448, -0.598, 13.332], [-5.881, -3.35, 13.396], [-5.014, -0.916, 13.426], [-2.028, 1.947, 13.994], [-5.711, 3.031, 14.466], [-2.527, 5.821, 14.482], [-3.526, -2.734, 14.636], [-0.261, -0.008, 14.695], [-4.049, 1.043, 15.326], [-0.745, 3.773, 15.328], [-3.416, 3.61, 15.572], [-6.581, 0.794, 15.64], [-2.303, -0.899, 16.004], [-5.461, -3.699, 16.019], [-4.834, -1.184, 16.358], [-1.657, 1.552, 16.429], [-2.183, 5.384, 16.927], [-5.357, 2.637, 16.948], [-4.771, 5.183, 17.198], [-1.579, 7.926, 17.209], [-3.652, 0.658, 17.852], [-6.825, -2.106, 17.77], [-3.002, 3.119, 18.096], [-6.174, 0.376, 18.122], [-1.995, -1.267, 18.48], [-5.195, -4.004, 18.479], [-4.51, -1.541, 18.891], [-1.341, 1.186, 18.912], [-1.814, 4.968, 19.441], [-4.989, 2.211, 19.511], [-4.41, 4.732, 19.717], [-7.57, 1.985, 19.713], [-6.537, -2.428, 20.214], [-3.344, 0.283, 20.378], [-2.703, 2.794, 20.568], [-5.913, 0.033, 20.6]]}}, {"contact_face": "(100)", "contact_strains_percent": [4.8, -5.1], "area_angstrom2": 70.4, "formula": "Ga72N72Ni59Sb21", "electron_barrier_eV": 1.16, "hole_barrier_eV": 2.0, "interface_energy_J_per_m2": 1.56, "rough_electron_barrier_at_the_opposite_face_eV": 1.36, "k_mesh": [6, 2, 1], "largest_force_eV_per_angstrom": 0.07, "relaxation_settled": true, "thickest_mixed_layer_angstrom": 0.0, "contact_atoms": 80, "contact_atoms_over_3.6_angstrom_from_the_semiconductors": 60, "structure_from_the_learned_potential": {"lattice_angstrom": [[-4.783, 2.761, 0.0], [-6.377, -11.045, 0.0], [0.4, 0.272, 38.528]], "species": ["Ni", "Ni", "Ni", "Ni", "Ni", "Ni", "Ni", "Sb", "Ni", "Ni", "Sb", "Sb", "Sb", "Sb", "Sb", "Ni", "Ni", "Ni", "Ni", "Ni", "N", "N", "N", "N", "N", "N", "N", "N", "Ga", "Ga", "Ga", "Ga", "Ga", "Ga", "Ga", "Ga", "N", "N", "N", "N", "N", "N", "N", "N", "Ga", "Ga", "Ga", "Ga", "Ga", "Ga", "Ga", "Ga", "N", "N", "N", "N", "N", "N", "N", "N", "Ga", "Ga", "Ga", "Ga", "Ga", "Ga", "Ga", "Ga", "N", "N", "N", "N", "N", "N", "N", "N", "Ga", "Ga", "Ga", "Ga", "Ga", "Ga", "Ga", "Ga", "N", "N", "N", "N", "N", "N", "N", "N", "Ga", "Ga", "Ga", "Ga", "Ga", "Ga", "Ga", "Ga", "N", "N", "N", "N", "N", "N", "N", "N", "Ga", "Ga", "Ga", "Ga", "Ga", "Ga", "Ga", "Ga", "N", "N", "N", "N", "N", "N", "N", "N", "Ga", "Ga", "Ga", "Ga", "Ga", "Ga", "Ga", "Ga", "N", "N", "N", "N", "N", "N", "N", "N", "Ga", "Ga", "Ga", "Ga", "Ga", "Ga", "Ga", "Ga", "N", "N", "N", "N", "N", "N", "N", "N", "Ga", "Ga", "Ga", "Ga", "Ga", "Ga", "Ga", "Ga", "Ni", "Ni", "Ni", "Ni", "Ni", "Ni", "Ni", "Ni", "Ni", "Sb", "Sb", "Sb", "Sb", "Ni", "Ni", "Ni", "Sb", "Sb", "Ni", "Ni", "Ni", "Ni", "Ni", "Ni", "Ni", "Ni", "Ni", "Ni", "Ni", "Ni", "Ni", "Ni", "Ni", "Sb", "Sb", "Sb", "Sb", "Sb", "Sb", "Ni", "Ni", "Ni", "Ni", "Ni", "Ni", "Ni", "Ni", "Ni", "Ni", "Ni", "Ni", "Ni", "Ni", "Ni", "Ni", "Ni", "Ni", "Sb", "Sb", "Sb"], "cartesian_positions_angstrom": [[-9.464, -5.452, -14.925], [-4.789, -3.285, -14.887], [-2.662, 0.444, -14.9], [-5.123, 1.797, -14.767], [-7.256, -1.868, -14.716], [-7.13, -4.336, -14.685], [-9.338, -8.012, -14.691], [-2.564, -2.095, -14.706], [-7.108, -6.876, -14.662], [-4.88, -0.763, -14.664], [-4.803, -5.746, -14.544], [-6.875, -9.41, -14.548], [-5.626, -2.597, -12.735], [-3.732, 0.681, -12.735], [-8.793, -5.959, -12.667], [-6.103, -0.15, -12.628], [-10.764, -8.017, -12.578], [-7.976, -3.256, -12.581], [-8.19, -8.382, -12.562], [-6.394, -5.3, -12.546], [-1.621, -2.742, -10.749], [-11.124, -8.256, -10.699], [-7.975, -2.804, -10.701], [-4.849, -2.739, -10.708], [-3.238, 0.053, -10.708], [-7.94, -8.302, -10.649], [-6.345, -5.54, -10.641], [-9.473, -5.575, -10.633], [-3.209, -3.696, -10.173], [-1.592, -0.889, -10.17], [-6.349, -9.207, -10.068], [-4.761, -6.463, -10.068], [-4.823, -0.892, -10.05], [-6.408, -3.719, -9.988], [-9.546, -9.154, -9.987], [-7.88, -6.497, -9.938], [-3.201, -3.678, -8.17], [-1.602, -0.907, -8.168], [-4.787, -0.916, -8.111], [-6.362, -9.2, -8.095], [-4.776, -6.455, -8.095], [-6.376, -3.684, -8.059], [-9.562, -9.201, -8.058], [-7.952, -6.453, -8.022], [-1.614, -2.748, -7.505], [-0.015, 0.001, -7.468], [-3.194, -5.506, -7.469], [-4.772, -2.758, -7.469], [-3.184, -0.007, -7.468], [-9.56, -5.524, -7.44], [-6.353, -5.526, -7.426], [-7.955, -8.3, -7.424], [-7.968, -8.291, -5.485], [-9.562, -5.523, -5.494], [-6.369, -5.52, -5.486], [-7.97, -2.754, -5.514], [-4.777, -2.757, -5.518], [-6.382, 0.004, -5.538], [-3.189, -0.006, -5.517], [-0.005, -0.004, -5.513], [-9.57, -9.209, -4.87], [-6.372, -9.21, -4.861], [-7.966, -6.444, -4.862], [-4.774, -6.441, -4.861], [-6.373, -3.674, -4.87], [-3.186, -3.676, -4.871], [-4.788, -0.916, -4.878], [-1.596, -0.924, -4.871], [-9.565, -9.204, -2.917], [-6.377, -9.204, -2.917], [-7.971, -6.443, -2.917], [-4.783, -6.443, -2.917], [-6.377, -3.682, -2.917], [-3.188, -3.682, -2.917], [-4.783, -0.92, -2.917], [-1.594, -0.92, -2.917], [-7.971, -8.284, -2.277], [-9.565, -5.522, -2.277], [-6.377, -5.522, -2.277], [-7.971, -2.761, -2.277], [-4.783, -2.761, -2.277], [-6.377, 0.0, -2.277], [-3.188, 0.0, -2.277], [0.0, 0.0, -2.277], [-7.971, -8.284, -0.32], [-9.565, -5.522, -0.32], [-6.377, -5.522, -0.32], [-7.971, -2.761, -0.32], [-4.783, -2.761, -0.32], [-6.377, 0.0, -0.32], [-3.188, 0.0, -0.32], [0.0, 0.0, -0.32], [-9.565, -9.204, 0.32], [-6.377, -9.204, 0.32], [-7.971, -6.443, 0.32], [-4.783, -6.443, 0.32], [-6.377, -3.682, 0.32], [-3.188, -3.682, 0.32], [-4.783, -0.92, 0.32], [-1.594, -0.92, 0.32], [-9.565, -9.204, 2.277], [-6.377, -9.204, 2.277], [-7.971, -6.443, 2.277], [-4.783, -6.443, 2.277], [-6.377, -3.682, 2.277], [-3.188, -3.682, 2.277], [-4.783, -0.92, 2.277], [-1.594, -0.92, 2.277], [-7.971, -8.284, 2.917], [-9.565, -5.522, 2.917], [-6.377, -5.522, 2.917], [-7.971, -2.761, 2.917], [-4.783, -2.761, 2.917], [-6.377, 0.0, 2.917], [-3.188, 0.0, 2.917], [0.0, 0.0, 2.917], [-7.973, -8.282, 4.879], [-9.564, -5.52, 4.871], [-6.377, -5.523, 4.877], [-7.972, -2.762, 4.875], [-4.784, -2.764, 4.876], [-6.38, -0.004, 4.871], [-3.192, -0.001, 4.878], [-0.001, -0.001, 4.871], [-9.569, -9.204, 5.506], [-6.372, -9.204, 5.494], [-7.973, -6.437, 5.508], [-4.781, -6.442, 5.509], [-6.378, -3.681, 5.51], [-3.19, -3.684, 5.51], [-4.789, -0.924, 5.506], [-1.594, -0.926, 5.494], [-1.593, -0.932, 7.449], [-6.368, -9.205, 7.449], [-4.781, -6.444, 7.468], [-3.19, -3.685, 7.47], [-6.38, -3.681, 7.472], [-4.795, -0.924, 7.469], [-7.978, -6.434, 7.475], [-9.574, -9.203, 7.479], [-7.952, -8.285, 8.048], [-3.183, -0.022, 8.052], [-6.368, -5.521, 8.09], [-4.781, -2.768, 8.095], [-0.03, 0.013, 8.096], [-3.192, -5.522, 8.114], [-1.606, -2.759, 8.117], [-4.798, -8.274, 8.121], [-3.162, -0.017, 10.024], [-7.946, -8.307, 10.024], [-6.377, -5.536, 10.056], [-4.78, -2.757, 10.06], [-0.036, 0.013, 10.06], [-1.606, -2.756, 10.084], [-3.192, -5.523, 10.079], [-4.804, -8.278, 10.093], [-3.2, 1.846, 10.453], [-7.99, -6.476, 10.576], [-4.765, -0.892, 10.622], [-6.376, -3.692, 10.688], [-3.205, -3.689, 10.818], [-4.781, -6.422, 10.838], [-1.601, -0.929, 10.873], [-6.382, -9.214, 10.884], [-7.741, -3.037, 12.92], [-5.285, -4.429, 12.99], [-3.161, -0.826, 13.025], [-7.334, -8.106, 13.044], [-0.984, 0.424, 13.082], [-5.658, 0.687, 13.078], [-9.934, -6.665, 13.127], [-5.172, -6.92, 13.198], [-3.082, -3.338, 13.206], [-3.34, 1.776, 13.179], [-7.604, -5.583, 13.248], [-5.487, -1.92, 13.25], [-4.328, -5.488, 15.219], [-8.855, -7.796, 15.227], [-4.621, -0.428, 15.242], [-6.746, -4.1, 15.263], [-6.503, -9.168, 15.265], [-2.233, -1.805, 15.255], [-4.766, 2.078, 15.296], [-2.398, 0.69, 15.3], [-6.618, -6.66, 15.361], [-4.503, -2.993, 15.365], [-9.033, -5.302, 15.358], [-6.882, -1.6, 15.378], [-7.423, -8.051, 17.418], [-3.167, -0.7, 17.396], [-5.282, -4.394, 17.41], [-0.923, 0.462, 17.399], [-3.048, -3.22, 17.449], [-5.165, -6.908, 17.44], [-9.834, -6.667, 17.417], [-5.582, 0.692, 17.389], [-7.715, -2.981, 17.415], [-3.308, 1.847, 17.404], [-5.425, -1.844, 17.455], [-7.561, -5.508, 17.447], [-5.989, -8.283, 19.566], [-1.717, -0.928, 19.529], [-3.832, -4.62, 19.567], [-8.362, -6.919, 19.572], [-4.104, 0.448, 19.521], [-6.25, -3.229, 19.571], [-10.603, -8.014, 19.507], [-6.336, -0.652, 19.529], [-8.484, -4.349, 19.561], [-8.209, -9.407, 19.524], [-3.953, -2.05, 19.554], [-6.073, -5.71, 19.526], [-7.431, -8.102, 21.791], [-3.166, -0.713, 21.67], [-5.266, -4.383, 21.715], [-0.896, 0.444, 21.609], [-2.984, -3.244, 21.628], [-5.231, -6.872, 21.633], [-9.866, -6.644, 21.704], [-5.55, 0.693, 21.68], [-7.758, -3.018, 21.779], [-3.317, 1.868, 21.607], [-5.454, -1.837, 21.649], [-7.526, -5.54, 21.636]]}, "structure_relaxed_in_r2scan": {"lattice_angstrom": [[-4.783, 2.761, 0.0], [-6.377, -11.045, 0.0], [0.381, 0.262, 38.533]], "species": ["Ni", "Ni", "Ni", "Ni", "Ni", "Ni", "Ni", "Sb", "Ni", "Ni", "Sb", "Sb", "Sb", "Sb", "Sb", "Ni", "Ni", "Ni", "Ni", "Ni", "N", "N", "N", "N", "N", "N", "N", "N", "Ga", "Ga", "Ga", "Ga", "Ga", "Ga", "Ga", "Ga", "N", "N", "N", "N", "N", "N", "N", "N", "Ga", "Ga", "Ga", "Ga", "Ga", "Ga", "Ga", "Ga", "N", "N", "N", "N", "N", "N", "N", "N", "Ga", "Ga", "Ga", "Ga", "Ga", "Ga", "Ga", "Ga", "N", "N", "N", "N", "N", "N", "N", "N", "Ga", "Ga", "Ga", "Ga", "Ga", "Ga", "Ga", "Ga", "N", "N", "N", "N", "N", "N", "N", "N", "Ga", "Ga", "Ga", "Ga", "Ga", "Ga", "Ga", "Ga", "N", "N", "N", "N", "N", "N", "N", "N", "Ga", "Ga", "Ga", "Ga", "Ga", "Ga", "Ga", "Ga", "N", "N", "N", "N", "N", "N", "N", "N", "Ga", "Ga", "Ga", "Ga", "Ga", "Ga", "Ga", "Ga", "N", "N", "N", "N", "N", "N", "N", "N", "Ga", "Ga", "Ga", "Ga", "Ga", "Ga", "Ga", "Ga", "N", "N", "N", "N", "N", "N", "N", "N", "Ga", "Ga", "Ga", "Ga", "Ga", "Ga", "Ga", "Ga", "Ni", "Ni", "Ni", "Ni", "Ni", "Ni", "Ni", "Ni", "Ni", "Sb", "Sb", "Sb", "Sb", "Ni", "Ni", "Ni", "Sb", "Sb", "Ni", "Ni", "Ni", "Ni", "Ni", "Ni", "Ni", "Ni", "Ni", "Ni", "Ni", "Ni", "Ni", "Ni", "Ni", "Sb", "Sb", "Sb", "Sb", "Sb", "Sb", "Ni", "Ni", "Ni", "Ni", "Ni", "Ni", "Ni", "Ni", "Ni", "Ni", "Ni", "Ni", "Ni", "Ni", "Ni", "Ni", "Ni", "Ni", "Sb", "Sb", "Sb"], "cartesian_positions_angstrom": [[-9.439, -5.385, -14.919], [-4.748, -3.259, -14.877], [-2.629, 0.485, -14.848], [-5.109, 1.78, -14.744], [-7.242, -1.838, -14.708], [-7.109, -4.326, -14.7], [-9.341, -7.967, -14.695], [-2.537, -2.067, -14.716], [-7.087, -6.884, -14.644], [-4.828, -0.774, -14.626], [-4.807, -5.702, -14.522], [-6.826, -9.403, -14.552], [-5.65, -2.594, -12.728], [-3.763, 0.702, -12.705], [-8.782, -6.015, -12.671], [-6.112, -0.152, -12.64], [-10.779, -7.967, -12.564], [-8.016, -3.279, -12.578], [-8.203, -8.47, -12.575], [-6.384, -5.259, -12.546], [-1.634, -2.743, -10.746], [-11.133, -8.265, -10.682], [-7.982, -2.804, -10.695], [-4.863, -2.735, -10.71], [-3.254, 0.054, -10.702], [-7.951, -8.312, -10.644], [-6.354, -5.538, -10.635], [-9.476, -5.583, -10.646], [-3.22, -3.696, -10.179], [-1.604, -0.894, -10.172], [-6.357, -9.212, -10.074], [-4.769, -6.466, -10.078], [-4.84, -0.891, -10.049], [-6.418, -3.722, -9.987], [-9.552, -9.152, -9.976], [-7.884, -6.503, -9.943], [-3.208, -3.68, -8.171], [-1.609, -0.91, -8.167], [-4.796, -0.917, -8.109], [-6.364, -9.203, -8.094], [-4.78, -6.461, -8.098], [-6.38, -3.686, -8.058], [-9.566, -9.203, -8.05], [-7.954, -6.458, -8.025], [-1.622, -2.75, -7.506], [-0.021, -0.001, -7.469], [-3.2, -5.509, -7.473], [-4.779, -2.76, -7.471], [-3.192, -0.01, -7.468], [-9.561, -5.528, -7.441], [-6.356, -5.53, -7.429], [-7.956, -8.303, -7.424], [-7.97, -8.291, -5.484], [-9.564, -5.524, -5.493], [-6.371, -5.522, -5.488], [-7.973, -2.754, -5.515], [-4.78, -2.758, -5.516], [-6.385, 0.002, -5.537], [-3.192, -0.006, -5.514], [-0.009, -0.004, -5.512], [-9.572, -9.21, -4.871], [-6.374, -9.212, -4.862], [-7.968, -6.446, -4.863], [-4.776, -6.443, -4.863], [-6.376, -3.675, -4.872], [-3.189, -3.678, -4.872], [-4.791, -0.918, -4.878], [-1.6, -0.925, -4.872], [-9.565, -9.204, -2.917], [-6.377, -9.204, -2.917], [-7.971, -6.443, -2.917], [-4.783, -6.443, -2.917], [-6.377, -3.682, -2.917], [-3.188, -3.682, -2.917], [-4.783, -0.92, -2.917], [-1.594, -0.92, -2.917], [-7.971, -8.284, -2.277], [-9.565, -5.522, -2.277], [-6.377, -5.522, -2.277], [-7.971, -2.761, -2.277], [-4.783, -2.761, -2.277], [-6.377, 0.0, -2.277], [-3.188, 0.0, -2.277], [0.0, 0.0, -2.277], [-7.971, -8.284, -0.32], [-9.565, -5.522, -0.32], [-6.377, -5.522, -0.32], [-7.971, -2.761, -0.32], [-4.783, -2.761, -0.32], [-6.377, 0.0, -0.32], [-3.188, 0.0, -0.32], [0.0, 0.0, -0.32], [-9.565, -9.204, 0.32], [-6.377, -9.204, 0.32], [-7.971, -6.443, 0.32], [-4.783, -6.443, 0.32], [-6.377, -3.682, 0.32], [-3.188, -3.682, 0.32], [-4.783, -0.92, 0.32], [-1.594, -0.92, 0.32], [-9.565, -9.204, 2.277], [-6.377, -9.204, 2.277], [-7.971, -6.443, 2.277], [-4.783, -6.443, 2.277], [-6.377, -3.682, 2.277], [-3.188, -3.682, 2.277], [-4.783, -0.92, 2.277], [-1.594, -0.92, 2.277], [-7.971, -8.284, 2.917], [-9.565, -5.522, 2.917], [-6.377, -5.522, 2.917], [-7.971, -2.761, 2.917], [-4.783, -2.761, 2.917], [-6.377, 0.0, 2.917], [-3.188, 0.0, 2.917], [0.0, 0.0, 2.917], [-7.973, -8.283, 4.877], [-9.563, -5.522, 4.869], [-6.376, -5.523, 4.875], [-7.97, -2.762, 4.872], [-4.781, -2.763, 4.874], [-6.378, -0.004, 4.869], [-3.19, -0.001, 4.877], [0.001, -0.001, 4.87], [-9.567, -9.204, 5.51], [-6.371, -9.204, 5.496], [-7.972, -6.438, 5.51], [-4.779, -6.444, 5.507], [-6.376, -3.682, 5.508], [-3.186, -3.684, 5.511], [-4.788, -0.924, 5.508], [-1.591, -0.928, 5.497], [-1.589, -0.934, 7.447], [-6.368, -9.205, 7.446], [-4.776, -6.446, 7.46], [-3.183, -3.686, 7.466], [-6.374, -3.682, 7.464], [-4.79, -0.926, 7.467], [-7.975, -6.436, 7.471], [-9.57, -9.204, 7.478], [-7.949, -8.285, 8.063], [-3.179, -0.024, 8.059], [-6.363, -5.522, 8.087], [-4.776, -2.771, 8.099], [-0.027, 0.014, 8.099], [-3.187, -5.525, 8.111], [-1.602, -2.76, 8.124], [-4.796, -8.276, 8.123], [-3.158, -0.018, 10.02], [-7.944, -8.301, 10.031], [-6.368, -5.536, 10.039], [-4.771, -2.759, 10.055], [-0.034, 0.017, 10.053], [-1.602, -2.758, 10.089], [-3.187, -5.522, 10.064], [-4.804, -8.276, 10.084], [-3.199, 1.846, 10.473], [-7.981, -6.46, 10.584], [-4.759, -0.9, 10.63], [-6.369, -3.696, 10.702], [-3.201, -3.696, 10.83], [-4.775, -6.419, 10.837], [-1.594, -0.926, 10.877], [-6.376, -9.214, 10.896], [-7.701, -3.062, 12.86], [-5.347, -4.405, 12.967], [-3.184, -0.809, 13.008], [-7.321, -8.116, 13.065], [-0.991, 0.412, 13.081], [-5.647, 0.68, 13.068], [-9.95, -6.661, 13.138], [-5.15, -6.9, 13.195], [-3.102, -3.373, 13.246], [-3.337, 1.786, 13.2], [-7.624, -5.609, 13.254], [-5.484, -1.907, 13.26], [-4.313, -5.47, 15.145], [-8.85, -7.803, 15.227], [-4.627, -0.419, 15.227], [-6.77, -4.101, 15.245], [-6.517, -9.179, 15.256], [-2.238, -1.812, 15.219], [-4.754, 2.07, 15.332], [-2.42, 0.688, 15.326], [-6.609, -6.652, 15.372], [-4.524, -2.977, 15.387], [-9.04, -5.307, 15.374], [-6.86, -1.6, 15.411], [-7.432, -8.064, 17.411], [-3.181, -0.729, 17.383], [-5.293, -4.43, 17.367], [-0.938, 0.452, 17.424], [-3.062, -3.239, 17.476], [-5.17, -6.924, 17.458], [-9.852, -6.691, 17.408], [-5.596, 0.676, 17.379], [-7.737, -3.005, 17.395], [-3.312, 1.831, 17.432], [-5.437, -1.864, 17.486], [-7.576, -5.52, 17.459], [-5.99, -8.269, 19.566], [-1.719, -0.913, 19.546], [-3.823, -4.614, 19.563], [-8.34, -6.901, 19.593], [-4.086, 0.46, 19.535], [-6.259, -3.203, 19.577], [-10.586, -8.003, 19.517], [-6.306, -0.627, 19.54], [-8.474, -4.347, 19.585], [-8.209, -9.384, 19.549], [-3.961, -2.036, 19.57], [-6.073, -5.672, 19.522], [-7.439, -8.11, 21.848], [-3.177, -0.714, 21.707], [-5.249, -4.369, 21.719], [-0.898, 0.437, 21.628], [-2.973, -3.249, 21.629], [-5.258, -6.866, 21.632], [-9.852, -6.624, 21.701], [-5.535, 0.68, 21.711], [-7.793, -3.014, 21.834], [-3.32, 1.873, 21.63], [-5.471, -1.849, 21.662], [-7.514, -5.537, 21.65]]}}, {"contact_face": "(001)", "contact_strains_percent": [4.8, 0.1], "area_angstrom2": 70.4, "formula": "Ga72N72Ni60Sb24", "electron_barrier_eV": 0.21, "hole_barrier_eV": 2.94, "interface_energy_J_per_m2": 1.66, "rough_electron_barrier_at_the_opposite_face_eV": 1.81, "k_mesh": [6, 2, 1], "largest_force_eV_per_angstrom": 0.109, "relaxation_settled": true, "thickest_mixed_layer_angstrom": 0.0, "contact_atoms": 84, "contact_atoms_over_3.6_angstrom_from_the_semiconductors": 71, "structure_from_the_learned_potential": {"lattice_angstrom": [[0.0, 5.523, 0.0], [-12.754, 0.0, 0.0], [0.511, -1.605, 40.446]], "species": ["Ni", "Ni", "Ni", "Ni", "Ni", "Ni", "Ni", "Sb", "Sb", "Ni", "Ni", "Sb", "Sb", "Sb", "Sb", "Ni", "Ni", "Ni", "Ni", "Ni", "N", "N", "N", "N", "N", "N", "N", "N", "Ga", "Ga", "Ga", "Ga", "Ga", "Ga", "Ga", "Ga", "N", "N", "N", "N", "N", "N", "N", "N", "Ga", "Ga", "Ga", "Ga", "Ga", "Ga", "Ga", "Ga", "N", "N", "N", "N", "N", "N", "N", "N", "Ga", "Ga", "Ga", "Ga", "Ga", "Ga", "Ga", "Ga", "N", "N", "N", "N", "N", "N", "N", "N", "Ga", "Ga", "Ga", "Ga", "Ga", "Ga", "Ga", "Ga", "N", "N", "N", "N", "N", "N", "N", "N", "Ga", "Ga", "Ga", "Ga", "Ga", "Ga", "Ga", "Ga", "N", "N", "N", "N", "N", "N", "N", "N", "Ga", "Ga", "Ga", "Ga", "Ga", "Ga", "Ga", "Ga", "N", "N", "N", "N", "N", "N", "N", "N", "Ga", "Ga", "Ga", "Ga", "Ga", "Ga", "Ga", "Ga", "N", "N", "N", "N", "N", "N", "N", "Ga", "N", "Ga", "Ga", "Ga", "Ga", "Ga", "Ga", "Ga", "N", "N", "N", "Ga", "Ga", "N", "N", "N", "N", "N", "Ga", "Ga", "Ga", "Ga", "Ga", "Ga", "Sb", "Ni", "Sb", "Sb", "Ni", "Sb", "Sb", "Sb", "Ni", "Ni", "Ni", "Ni", "Ni", "Ni", "Ni", "Ni", "Ni", "Ni", "Ni", "Ni", "Ni", "Ni", "Sb", "Sb", "Sb", "Ni", "Ni", "Ni", "Ni", "Ni", "Ni", "Sb", "Sb", "Sb", "Ni", "Ni", "Ni", "Ni", "Ni", "Ni", "Ni", "Ni", "Ni", "Ni", "Ni", "Ni", "Sb", "Sb", "Sb", "Ni", "Ni", "Ni", "Ni", "Ni", "Ni", "Sb", "Sb", "Sb", "Ni", "Ni", "Ni", "Ni", "Ni", "Ni"], "cartesian_positions_angstrom": [[-4.776, 4.782, -15.003], [-0.56, 4.724, -14.966], [-8.995, 4.728, -14.956], [-4.776, 1.942, -14.967], [-9.096, 1.905, -14.861], [-0.46, 1.909, -14.87], [-11.152, 3.401, -14.618], [-2.627, 0.64, -14.505], [-6.923, 0.64, -14.499], [-2.685, 3.308, -14.396], [-6.866, 3.306, -14.39], [-11.157, 0.471, -14.339], [-4.777, 3.304, -12.842], [-8.761, 3.221, -12.733], [-0.79, 3.223, -12.737], [-0.28, 0.165, -12.581], [-9.286, 0.16, -12.577], [-11.154, 2.288, -12.501], [-2.866, 4.883, -12.465], [-6.695, 4.881, -12.46], [-4.778, 2.758, -10.743], [-0.012, 0.018, -10.681], [-9.544, 0.018, -10.677], [-3.164, 5.495, -10.685], [-6.391, 5.494, -10.683], [-1.525, 2.789, -10.689], [-8.031, 2.789, -10.687], [-11.155, 2.732, -10.623], [-6.407, 1.825, -10.156], [-3.148, 1.825, -10.157], [-11.155, 4.607, -10.122], [-4.777, 4.64, -10.041], [-9.583, 1.818, -9.993], [-12.727, 1.819, -9.995], [-1.569, 4.626, -9.992], [-7.986, 4.626, -9.99], [-6.377, 1.846, -8.167], [-3.183, 1.846, -8.167], [-11.157, 4.604, -8.121], [-4.78, 4.606, -8.098], [-1.588, 4.601, -8.058], [-7.972, 4.601, -8.057], [-9.559, 1.836, -8.054], [-0.001, 1.836, -8.055], [-4.78, 2.756, -7.498], [-6.373, 0.014, -7.47], [-3.187, 0.015, -7.47], [-11.157, 2.775, -7.454], [-1.604, 2.754, -7.455], [-7.956, 2.754, -7.454], [-9.578, 5.515, -7.442], [-12.737, 5.515, -7.443], [-9.566, -0.003, -5.495], [-11.158, 2.764, -5.5], [-6.372, 0.006, -5.516], [-7.962, 2.758, -5.505], [-3.19, 0.006, -5.516], [-4.781, 2.759, -5.535], [0.004, -0.003, -5.495], [-1.601, 2.758, -5.505], [-11.158, 4.601, -4.86], [0.0, 1.842, -4.869], [-7.966, 4.603, -4.871], [-9.562, 1.842, -4.869], [-4.781, 4.601, -4.879], [-6.369, 1.842, -4.869], [-1.596, 4.603, -4.872], [-3.193, 1.842, -4.869], [-11.16, 4.602, -2.917], [0.0, 1.841, -2.917], [-7.971, 4.602, -2.917], [-9.565, 1.841, -2.917], [-4.783, 4.602, -2.917], [-6.377, 1.841, -2.917], [-1.594, 4.602, -2.917], [-3.188, 1.841, -2.917], [-9.565, 0.0, -2.277], [-11.16, 2.761, -2.277], [-6.377, 0.0, -2.277], [-7.971, 2.761, -2.277], [-3.188, 0.0, -2.277], [-4.783, 2.761, -2.277], [0.0, 0.0, -2.277], [-1.594, 2.761, -2.277], [-9.565, 0.0, -0.32], [-11.16, 2.761, -0.32], [-6.377, 0.0, -0.32], [-7.971, 2.761, -0.32], [-3.188, 0.0, -0.32], [-4.783, 2.761, -0.32], [0.0, 0.0, -0.32], [-1.594, 2.761, -0.32], [-11.16, 4.602, 0.32], [0.0, 1.841, 0.32], [-7.971, 4.602, 0.32], [-9.565, 1.841, 0.32], [-4.783, 4.602, 0.32], [-6.377, 1.841, 0.32], [-1.594, 4.602, 0.32], [-3.188, 1.841, 0.32], [-11.16, 4.602, 2.277], [0.0, 1.841, 2.277], [-7.971, 4.602, 2.277], [-9.565, 1.841, 2.277], [-4.783, 4.602, 2.277], [-6.377, 1.841, 2.277], [-1.594, 4.602, 2.277], [-3.188, 1.841, 2.277], [-9.565, 0.0, 2.917], [-11.16, 2.761, 2.917], [-6.377, 0.0, 2.917], [-7.971, 2.761, 2.917], [-3.188, 0.0, 2.917], [-4.783, 2.761, 2.917], [0.0, 0.0, 2.917], [-1.594, 2.761, 2.917], [-9.575, 0.001, 4.892], [-11.163, 2.76, 4.895], [-6.378, -0.001, 4.875], [-7.981, 2.759, 4.88], [-3.182, 0.002, 4.893], [-4.777, 2.759, 4.88], [-0.002, -0.003, 4.89], [-1.594, 2.761, 4.895], [-11.167, 4.6, 5.507], [-0.001, 1.835, 5.498], [-7.973, 4.601, 5.479], [-9.569, 1.842, 5.506], [-4.784, 4.602, 5.479], [-6.379, 1.844, 5.474], [-1.59, 4.601, 5.508], [-3.188, 1.843, 5.505], [-6.38, 1.855, 7.431], [-1.588, 4.596, 7.504], [-7.97, 4.601, 7.444], [-11.172, 4.595, 7.503], [-4.791, 4.602, 7.445], [-9.572, 1.841, 7.509], [-3.189, 1.841, 7.51], [-1.574, 2.752, 8.086], [-12.757, 1.825, 7.48], [-11.187, 2.753, 8.087], [-3.207, 5.499, 8.051], [-4.814, 2.774, 8.065], [-9.553, 5.499, 8.051], [-6.381, 0.025, 8.041], [-7.947, 2.773, 8.064], [-12.756, 5.529, 8.128], [-6.383, 0.043, 9.957], [-7.959, 2.778, 10.055], [-3.226, 5.507, 10.072], [-3.222, 1.844, 10.407], [-0.007, 1.806, 10.942], [-4.807, 2.78, 10.056], [-9.541, 5.508, 10.072], [-11.195, 2.729, 10.119], [-0.006, 5.517, 10.135], [-1.571, 2.727, 10.117], [-9.545, 1.845, 10.406], [-4.858, 4.62, 10.68], [-7.909, 4.618, 10.677], [-11.148, 4.59, 10.687], [-1.618, 4.588, 10.685], [-6.383, 1.816, 10.892], [-6.389, 4.476, 12.997], [-6.381, 1.73, 13.224], [-2.106, 4.529, 13.263], [-10.655, 4.529, 13.268], [-4.228, 4.522, 14.646], [-0.004, 1.778, 14.119], [-8.53, 1.753, 14.578], [-4.237, 1.754, 14.567], [-8.541, 4.525, 14.658], [-0.005, 4.53, 14.696], [-2.06, 3.019, 15.194], [-2.054, 0.509, 15.196], [-10.712, 3.018, 15.199], [-10.715, 0.506, 15.205], [-6.387, 0.321, 15.248], [-6.388, 3.172, 15.246], [-4.238, 0.396, 16.766], [-8.535, 0.397, 16.782], [-0.009, 0.46, 16.726], [-4.238, 3.115, 16.765], [-8.537, 3.113, 16.777], [-0.01, 3.059, 16.72], [-2.11, 4.52, 17.299], [-6.39, 4.512, 17.373], [-10.662, 4.517, 17.312], [-2.125, 1.762, 17.337], [-6.386, 1.754, 17.31], [-10.65, 1.764, 17.344], [-4.258, 4.518, 18.967], [-8.524, 4.512, 18.989], [-0.009, 4.514, 18.941], [-4.26, 1.757, 18.979], [-8.517, 1.759, 18.996], [-0.015, 1.762, 18.992], [-2.138, 0.372, 19.524], [-6.393, 0.389, 19.542], [-10.643, 0.382, 19.527], [-2.139, 3.143, 19.526], [-6.394, 3.12, 19.545], [-10.643, 3.128, 19.547], [-4.263, 0.372, 21.112], [-8.51, 0.376, 21.133], [-0.022, 0.369, 21.115], [-4.263, 3.145, 21.115], [-8.524, 3.129, 21.154], [-0.01, 3.139, 21.136], [-2.139, 4.516, 21.665], [-6.391, 4.515, 21.671], [-10.641, 4.529, 21.655], [-2.131, 1.763, 21.646], [-6.395, 1.762, 21.661], [-10.645, 1.73, 21.696], [-4.266, 4.533, 23.315], [-8.499, 4.534, 23.346], [-0.033, 4.535, 23.338], [-4.266, 1.765, 23.317], [-8.546, 1.726, 23.378], [0.012, 1.726, 23.361], [-2.142, 0.421, 23.838], [-6.394, 0.419, 23.846], [-10.644, 0.288, 23.923], [-2.131, 3.116, 23.859], [-6.404, 3.116, 23.866], [-10.646, 3.178, 23.819]]}, "structure_relaxed_in_r2scan": {"lattice_angstrom": [[0.0, 5.523, 0.0], [-12.754, 0.0, 0.0], [0.533, -1.579, 40.485]], "species": ["Ni", "Ni", "Ni", "Ni", "Ni", "Ni", "Ni", "Sb", "Sb", "Ni", "Ni", "Sb", "Sb", "Sb", "Sb", "Ni", "Ni", "Ni", "Ni", "Ni", "N", "N", "N", "N", "N", "N", "N", "N", "Ga", "Ga", "Ga", "Ga", "Ga", "Ga", "Ga", "Ga", "N", "N", "N", "N", "N", "N", "N", "N", "Ga", "Ga", "Ga", "Ga", "Ga", "Ga", "Ga", "Ga", "N", "N", "N", "N", "N", "N", "N", "N", "Ga", "Ga", "Ga", "Ga", "Ga", "Ga", "Ga", "Ga", "N", "N", "N", "N", "N", "N", "N", "N", "Ga", "Ga", "Ga", "Ga", "Ga", "Ga", "Ga", "Ga", "N", "N", "N", "N", "N", "N", "N", "N", "Ga", "Ga", "Ga", "Ga", "Ga", "Ga", "Ga", "Ga", "N", "N", "N", "N", "N", "N", "N", "N", "Ga", "Ga", "Ga", "Ga", "Ga", "Ga", "Ga", "Ga", "N", "N", "N", "N", "N", "N", "N", "N", "Ga", "Ga", "Ga", "Ga", "Ga", "Ga", "Ga", "Ga", "N", "N", "N", "N", "N", "N", "N", "Ga", "N", "Ga", "Ga", "Ga", "Ga", "Ga", "Ga", "Ga", "N", "N", "N", "Ga", "Ga", "N", "N", "N", "N", "N", "Ga", "Ga", "Ga", "Ga", "Ga", "Ga", "Sb", "Ni", "Sb", "Sb", "Ni", "Sb", "Sb", "Sb", "Ni", "Ni", "Ni", "Ni", "Ni", "Ni", "Ni", "Ni", "Ni", "Ni", "Ni", "Ni", "Ni", "Ni", "Sb", "Sb", "Sb", "Ni", "Ni", "Ni", "Ni", "Ni", "Ni", "Sb", "Sb", "Sb", "Ni", "Ni", "Ni", "Ni", "Ni", "Ni", "Ni", "Ni", "Ni", "Ni", "Ni", "Ni", "Sb", "Sb", "Sb", "Ni", "Ni", "Ni", "Ni", "Ni", "Ni", "Sb", "Sb", "Sb", "Ni", "Ni", "Ni", "Ni", "Ni", "Ni"], "cartesian_positions_angstrom": [[-4.784, 4.739, -15.04], [-0.563, 4.713, -14.983], [-9.018, 4.709, -14.975], [-4.786, 1.935, -14.959], [-9.108, 1.883, -14.836], [-0.476, 1.879, -14.857], [-11.17, 3.37, -14.63], [-2.645, 0.614, -14.542], [-6.933, 0.614, -14.541], [-2.69, 3.28, -14.373], [-6.88, 3.284, -14.364], [-11.166, 0.454, -14.315], [-4.787, 3.348, -12.849], [-8.767, 3.231, -12.72], [-0.79, 3.227, -12.732], [-0.27, 0.162, -12.575], [-9.295, 0.162, -12.574], [-11.154, 2.284, -12.489], [-2.841, 4.905, -12.465], [-6.722, 4.914, -12.461], [-4.78, 2.768, -10.752], [-0.012, 0.019, -10.66], [-9.55, 0.019, -10.658], [-3.168, 5.5, -10.667], [-6.392, 5.501, -10.662], [-1.523, 2.79, -10.676], [-8.04, 2.791, -10.671], [-11.157, 2.737, -10.606], [-6.41, 1.831, -10.174], [-3.151, 1.83, -10.176], [-11.158, 4.61, -10.124], [-4.78, 4.648, -10.05], [-9.59, 1.819, -9.994], [-12.727, 1.82, -9.997], [-1.574, 4.632, -9.999], [-7.987, 4.634, -9.995], [-6.378, 1.849, -8.162], [-3.184, 1.849, -8.164], [-11.158, 4.603, -8.108], [-4.781, 4.605, -8.094], [-1.589, 4.601, -8.052], [-7.973, 4.601, -8.05], [-9.561, 1.836, -8.042], [-0.002, 1.836, -8.045], [-4.781, 2.756, -7.508], [-6.374, 0.015, -7.483], [-3.188, 0.015, -7.483], [-11.159, 2.774, -7.458], [-1.606, 2.754, -7.464], [-7.956, 2.754, -7.463], [-9.578, 5.513, -7.448], [-12.739, 5.513, -7.45], [-9.567, -0.004, -5.488], [-11.159, 2.764, -5.494], [-6.373, 0.007, -5.513], [-7.962, 2.758, -5.499], [-3.19, 0.007, -5.513], [-4.782, 2.759, -5.529], [0.003, -0.004, -5.489], [-1.602, 2.758, -5.5], [-11.159, 4.601, -4.869], [-0.002, 1.842, -4.88], [-7.966, 4.603, -4.882], [-9.563, 1.842, -4.879], [-4.782, 4.602, -4.891], [-6.37, 1.842, -4.879], [-1.598, 4.603, -4.883], [-3.194, 1.842, -4.879], [-11.16, 4.602, -2.917], [0.0, 1.841, -2.917], [-7.971, 4.602, -2.917], [-9.565, 1.841, -2.917], [-4.783, 4.602, -2.917], [-6.377, 1.841, -2.917], [-1.594, 4.602, -2.917], [-3.188, 1.841, -2.917], [-9.565, 0.0, -2.277], [-11.16, 2.761, -2.277], [-6.377, 0.0, -2.277], [-7.971, 2.761, -2.277], [-3.188, 0.0, -2.277], [-4.783, 2.761, -2.277], [0.0, 0.0, -2.277], [-1.594, 2.761, -2.277], [-9.565, 0.0, -0.32], [-11.16, 2.761, -0.32], [-6.377, 0.0, -0.32], [-7.971, 2.761, -0.32], [-3.188, 0.0, -0.32], [-4.783, 2.761, -0.32], [0.0, 0.0, -0.32], [-1.594, 2.761, -0.32], [-11.16, 4.602, 0.32], [0.0, 1.841, 0.32], [-7.971, 4.602, 0.32], [-9.565, 1.841, 0.32], [-4.783, 4.602, 0.32], [-6.377, 1.841, 0.32], [-1.594, 4.602, 0.32], [-3.188, 1.841, 0.32], [-11.16, 4.602, 2.277], [0.0, 1.841, 2.277], [-7.971, 4.602, 2.277], [-9.565, 1.841, 2.277], [-4.783, 4.602, 2.277], [-6.377, 1.841, 2.277], [-1.594, 4.602, 2.277], [-3.188, 1.841, 2.277], [-9.565, 0.0, 2.917], [-11.16, 2.761, 2.917], [-6.377, 0.0, 2.917], [-7.971, 2.761, 2.917], [-3.188, 0.0, 2.917], [-4.783, 2.761, 2.917], [0.0, 0.0, 2.917], [-1.594, 2.761, 2.917], [-9.576, 0.004, 4.879], [-11.163, 2.764, 4.883], [-6.378, 0.003, 4.866], [-7.981, 2.762, 4.868], [-3.18, 0.004, 4.879], [-4.775, 2.762, 4.868], [-0.001, -0.001, 4.882], [-1.593, 2.764, 4.883], [-11.166, 4.603, 5.522], [-0.001, 1.839, 5.511], [-7.976, 4.606, 5.488], [-9.571, 1.845, 5.515], [-4.78, 4.606, 5.488], [-6.378, 1.85, 5.482], [-1.59, 4.603, 5.523], [-3.185, 1.845, 5.516], [-6.379, 1.866, 7.421], [-1.589, 4.602, 7.495], [-7.973, 4.61, 7.432], [-11.169, 4.602, 7.495], [-4.786, 4.61, 7.432], [-9.573, 1.845, 7.487], [-3.186, 1.846, 7.487], [-1.573, 2.756, 8.122], [-12.756, 1.835, 7.471], [-11.187, 2.757, 8.121], [-3.207, 5.508, 8.086], [-4.807, 2.781, 8.083], [-9.552, 5.507, 8.086], [-6.379, 0.029, 8.055], [-7.951, 2.781, 8.081], [-12.756, 5.537, 8.156], [-6.38, 0.046, 9.947], [-7.959, 2.789, 10.04], [-3.225, 5.518, 10.074], [-3.221, 1.857, 10.459], [-0.004, 1.81, 11.002], [-4.803, 2.789, 10.043], [-9.537, 5.518, 10.074], [-11.188, 2.739, 10.112], [-0.003, 5.525, 10.12], [-1.573, 2.739, 10.112], [-9.54, 1.858, 10.453], [-4.861, 4.624, 10.732], [-7.901, 4.624, 10.729], [-11.153, 4.602, 10.723], [-1.608, 4.602, 10.719], [-6.382, 1.818, 10.871], [-6.388, 4.472, 13.016], [-6.391, 1.74, 13.184], [-2.08, 4.523, 13.263], [-10.677, 4.521, 13.267], [-4.225, 4.505, 14.616], [-0.002, 1.766, 14.092], [-8.498, 1.747, 14.596], [-4.266, 1.748, 14.568], [-8.543, 4.503, 14.634], [-0.004, 4.522, 14.703], [-2.07, 2.995, 15.174], [-2.076, 0.514, 15.182], [-10.692, 2.997, 15.185], [-10.688, 0.513, 15.188], [-6.384, 0.314, 15.228], [-6.384, 3.172, 15.242], [-4.228, 0.365, 16.754], [-8.536, 0.363, 16.779], [-0.004, 0.448, 16.722], [-4.224, 3.138, 16.751], [-8.538, 3.138, 16.778], [-0.005, 3.058, 16.719], [-2.08, 4.514, 17.294], [-6.382, 4.512, 17.377], [-10.683, 4.512, 17.312], [-2.133, 1.756, 17.333], [-6.382, 1.747, 17.336], [-10.634, 1.756, 17.344], [-4.242, 4.51, 18.962], [-8.531, 4.508, 18.995], [-0.004, 4.508, 18.959], [-4.265, 1.758, 18.949], [-8.505, 1.754, 18.976], [-0.011, 1.757, 18.96], [-2.138, 0.376, 19.532], [-6.387, 0.374, 19.559], [-10.634, 0.386, 19.54], [-2.133, 3.128, 19.534], [-6.392, 3.126, 19.562], [-10.633, 3.116, 19.563], [-4.259, 0.364, 21.097], [-8.504, 0.379, 21.136], [-0.016, 0.381, 21.112], [-4.26, 3.149, 21.11], [-8.523, 3.126, 21.157], [0.007, 3.124, 21.137], [-2.13, 4.511, 21.69], [-6.39, 4.511, 21.72], [-10.635, 4.536, 21.684], [-2.119, 1.76, 21.669], [-6.394, 1.756, 21.678], [-10.642, 1.726, 21.734], [-4.262, 4.543, 23.329], [-8.481, 4.55, 23.37], [-0.032, 4.546, 23.341], [-4.255, 1.754, 23.3], [-8.543, 1.73, 23.394], [0.018, 1.732, 23.384], [-2.135, 0.435, 23.875], [-6.382, 0.447, 23.89], [-10.636, 0.294, 23.978], [-2.136, 3.097, 23.893], [-6.382, 3.086, 23.903], [-10.636, 3.203, 23.858]]}}, {"contact_face": "(101)", "contact_strains_percent": [4.8, 3.3], "area_angstrom2": 35.2, "formula": "Ga36N36Ni25Sb10", "electron_barrier_eV": 0.48, "hole_barrier_eV": 2.67, "interface_energy_J_per_m2": 1.49, "rough_electron_barrier_at_the_opposite_face_eV": 1.7, "k_mesh": [6, 4, 1], "largest_force_eV_per_angstrom": 0.093, "relaxation_settled": true, "thickest_mixed_layer_angstrom": 0.0, "contact_atoms": 35, "contact_atoms_over_3.6_angstrom_from_the_semiconductors": 28, "structure_from_the_learned_potential": {"lattice_angstrom": [[0.0, 5.523, 0.0], [-6.377, 0.0, 0.0], [0.039, -1.052, 37.648]], "species": ["Sb", "Ni", "Sb", "Ni", "Ni", "Ni", "Ni", "Sb", "Sb", "Ni", "Ni", "N", "N", "N", "N", "Ga", "Ga", "Ga", "Ga", "N", "N", "N", "N", "Ga", "Ga", "Ga", "Ga", "N", "N", "N", "N", "Ga", "Ga", "Ga", "Ga", "N", "N", "N", "N", "Ga", "Ga", "Ga", "Ga", "N", "N", "N", "N", "Ga", "Ga", "Ga", "Ga", "N", "N", "N", "N", "Ga", "Ga", "Ga", "Ga", "N", "N", "N", "N", "Ga", "Ga", "Ga", "Ga", "N", "N", "N", "N", "Ga", "Ga", "Ga", "Ga", "N", "N", "N", "N", "Ga", "Ga", "Ga", "Ga", "Sb", "Sb", "Ni", "Ni", "Ni", "Ni", "Ni", "Sb", "Ni", "Ni", "Sb", "Ni", "Ni", "Ni", "Ni", "Ni", "Sb", "Sb", "Ni", "Ni", "Ni", "Ni", "Ni", "Ni"], "cartesian_positions_angstrom": [[-5.219, 0.033, -15.948], [-2.268, 0.04, -15.592], [-2.248, 2.779, -15.496], [-0.407, 4.219, -14.517], [-0.385, 1.361, -14.473], [-3.959, 4.175, -14.21], [-3.979, 1.416, -14.198], [-2.416, 0.036, -12.808], [-5.449, 2.819, -12.762], [-1.625, 2.793, -12.692], [-6.339, 5.491, -12.521], [-1.626, 2.769, -10.716], [-3.107, -0.001, -10.703], [-4.854, 2.763, -10.689], [-6.338, 0.004, -10.613], [-3.202, 1.856, -10.109], [-4.737, 4.626, -10.081], [-1.54, 4.569, -10.009], [-0.069, 1.827, -10.008], [-3.2, 1.844, -8.133], [-4.758, 4.602, -8.115], [-1.584, 4.597, -8.067], [-0.011, 1.845, -8.068], [-3.18, 0.009, -7.464], [-4.782, 2.766, -7.466], [-6.359, 5.518, -7.458], [-1.611, 2.757, -7.446], [-3.186, 0.004, -5.511], [-4.781, 2.762, -5.513], [0.008, -0.002, -5.506], [-1.6, 2.76, -5.5], [-4.778, 4.602, -4.868], [0.001, 1.841, -4.87], [-1.591, 4.605, -4.87], [-3.191, 1.841, -4.864], [-4.783, 4.602, -2.917], [0.0, 1.841, -2.917], [-1.594, 4.602, -2.917], [-3.188, 1.841, -2.917], [-3.188, 0.0, -2.277], [-4.783, 2.761, -2.277], [0.0, 0.0, -2.277], [-1.594, 2.761, -2.277], [-3.188, 0.0, -0.32], [-4.783, 2.761, -0.32], [0.0, 0.0, -0.32], [-1.594, 2.761, -0.32], [-4.783, 4.602, 0.32], [0.0, 1.841, 0.32], [-1.594, 4.602, 0.32], [-3.188, 1.841, 0.32], [-4.783, 4.602, 2.277], [0.0, 1.841, 2.277], [-1.594, 4.602, 2.277], [-3.188, 1.841, 2.277], [-3.188, 0.0, 2.917], [-4.783, 2.761, 2.917], [0.0, 0.0, 2.917], [-1.594, 2.761, 2.917], [-3.189, 0.001, 4.882], [-4.781, 2.759, 4.883], [-0.006, -0.001, 4.879], [-1.597, 2.761, 4.888], [-4.786, 4.605, 5.486], [0.001, 1.838, 5.493], [-1.597, 4.604, 5.504], [-3.189, 1.838, 5.504], [-4.794, 4.609, 7.447], [-6.37, 1.837, 7.465], [-1.602, 4.601, 7.486], [-3.189, 1.835, 7.494], [-1.577, 2.756, 8.057], [-4.792, 2.787, 8.061], [-3.214, 5.5, 8.087], [-6.372, -0.001, 8.097], [-4.777, 2.803, 10.03], [-0.006, 5.515, 10.052], [-3.239, 5.506, 10.092], [-1.573, 2.74, 10.09], [-3.207, 1.84, 10.433], [-1.603, 4.614, 10.639], [-6.327, 1.821, 10.676], [-4.833, 4.6, 10.959], [-1.723, 4.52, 13.245], [-5.342, 1.722, 13.234], [-5.291, 4.495, 13.331], [-3.423, 3.088, 14.438], [-3.432, 0.384, 14.467], [-0.503, 3.079, 14.854], [-0.495, 0.41, 14.864], [-5.016, 4.494, 15.957], [-5.033, 1.749, 15.938], [-2.15, 4.5, 16.208], [-2.17, 1.743, 16.231], [-0.242, 3.122, 17.431], [-0.238, 0.357, 17.43], [-3.82, 0.362, 17.698], [-3.816, 3.119, 17.708], [-1.953, 1.738, 18.813], [-1.944, 4.503, 18.828], [-5.374, 1.741, 19.162], [-5.357, 4.5, 19.165], [-3.459, 3.092, 20.358], [-3.467, 0.388, 20.348], [-0.719, 0.373, 20.562], [-0.727, 3.106, 20.561], [-5.207, 1.742, 21.724]]}, "structure_relaxed_in_r2scan": {"lattice_angstrom": [[0.0, 5.523, 0.0], [-6.377, 0.0, 0.0], [-0.017, -1.072, 37.587]], "species": ["Sb", "Ni", "Sb", "Ni", "Ni", "Ni", "Ni", "Sb", "Sb", "Ni", "Ni", "N", "N", "N", "N", "Ga", "Ga", "Ga", "Ga", "N", "N", "N", "N", "Ga", "Ga", "Ga", "Ga", "N", "N", "N", "N", "Ga", "Ga", "Ga", "Ga", "N", "N", "N", "N", "Ga", "Ga", "Ga", "Ga", "N", "N", "N", "N", "Ga", "Ga", "Ga", "Ga", "N", "N", "N", "N", "Ga", "Ga", "Ga", "Ga", "N", "N", "N", "N", "Ga", "Ga", "Ga", "Ga", "N", "N", "N", "N", "Ga", "Ga", "Ga", "Ga", "N", "N", "N", "N", "Ga", "Ga", "Ga", "Ga", "Sb", "Sb", "Ni", "Ni", "Ni", "Ni", "Ni", "Sb", "Ni", "Ni", "Sb", "Ni", "Ni", "Ni", "Ni", "Ni", "Sb", "Sb", "Ni", "Ni", "Ni", "Ni", "Ni", "Ni"], "cartesian_positions_angstrom": [[-5.155, 0.063, -15.922], [-2.269, 0.073, -15.548], [-2.254, 2.8, -15.479], [-0.393, 4.228, -14.571], [-0.354, 1.394, -14.468], [-3.948, 4.208, -14.149], [-3.976, 1.464, -14.133], [-2.415, 0.083, -12.794], [-5.464, 2.868, -12.749], [-1.67, 2.794, -12.717], [-6.327, 5.426, -12.541], [-1.632, 2.767, -10.71], [-3.104, 0.005, -10.687], [-4.865, 2.763, -10.673], [-6.342, 0.0, -10.61], [-3.209, 1.861, -10.114], [-4.741, 4.631, -10.089], [-1.538, 4.566, -10.018], [-0.08, 1.82, -10.02], [-3.204, 1.842, -8.124], [-4.76, 4.601, -8.109], [-1.584, 4.594, -8.062], [-0.017, 1.842, -8.065], [-3.181, 0.005, -7.472], [-4.787, 2.763, -7.475], [-6.36, 5.515, -7.466], [-1.615, 2.754, -7.453], [-3.186, 0.004, -5.506], [-4.784, 2.763, -5.508], [0.006, -0.002, -5.502], [-1.601, 2.759, -5.495], [-4.778, 4.603, -4.877], [-0.001, 1.841, -4.879], [-1.593, 4.604, -4.879], [-3.194, 1.842, -4.874], [-4.783, 4.602, -2.917], [0.0, 1.841, -2.917], [-1.594, 4.602, -2.917], [-3.188, 1.841, -2.917], [-3.188, 0.0, -2.277], [-4.783, 2.761, -2.277], [0.0, 0.0, -2.277], [-1.594, 2.761, -2.277], [-3.188, 0.0, -0.32], [-4.783, 2.761, -0.32], [0.0, 0.0, -0.32], [-1.594, 2.761, -0.32], [-4.783, 4.602, 0.32], [0.0, 1.841, 0.32], [-1.594, 4.602, 0.32], [-3.188, 1.841, 0.32], [-4.783, 4.602, 2.277], [0.0, 1.841, 2.277], [-1.594, 4.602, 2.277], [-3.188, 1.841, 2.277], [-3.188, 0.0, 2.917], [-4.783, 2.761, 2.917], [0.0, 0.0, 2.917], [-1.594, 2.761, 2.917], [-3.186, 0.0, 4.877], [-4.78, 2.758, 4.877], [-0.004, -0.002, 4.876], [-1.595, 2.761, 4.88], [-4.784, 4.604, 5.5], [0.001, 1.839, 5.508], [-1.596, 4.601, 5.519], [-3.186, 1.838, 5.517], [-4.788, 4.604, 7.447], [-6.369, 1.837, 7.463], [-1.599, 4.595, 7.484], [-3.184, 1.832, 7.484], [-1.577, 2.748, 8.098], [-4.785, 2.779, 8.091], [-3.209, 5.5, 8.116], [-6.368, -0.005, 8.117], [-4.77, 2.793, 10.036], [0.004, 5.513, 10.05], [-3.228, 5.504, 10.09], [-1.568, 2.737, 10.094], [-3.202, 1.837, 10.524], [-1.592, 4.616, 10.673], [-6.322, 1.815, 10.724], [-4.824, 4.593, 10.958], [-1.706, 4.525, 13.249], [-5.404, 1.73, 13.249], [-5.266, 4.513, 13.327], [-3.421, 3.062, 14.303], [-3.421, 0.42, 14.361], [-0.486, 3.101, 14.858], [-0.486, 0.397, 14.874], [-4.962, 4.497, 15.949], [-4.977, 1.76, 15.92], [-2.215, 4.497, 16.159], [-2.192, 1.755, 16.184], [-0.257, 3.123, 17.39], [-0.246, 0.366, 17.381], [-3.807, 0.378, 17.703], [-3.798, 3.117, 17.723], [-1.937, 1.733, 18.806], [-1.928, 4.515, 18.77], [-5.408, 1.745, 19.127], [-5.373, 4.508, 19.13], [-3.468, 3.106, 20.294], [-3.479, 0.39, 20.277], [-0.73, 0.357, 20.551], [-0.74, 3.124, 20.516], [-5.22, 1.742, 21.66]]}}], "notes_on_the_results": {"notes": ["at electron barriers under 0.29 eV the Fermi level is inside r²SCAN's own conduction band, whose electrons may hold the barrier up", "the search could add or remove atoms at the chemical potentials given, as if from a reservoir, and the interface energy includes what that gained; had the two crystals been their only source, with pure elements left over, the same cells would give 1.59 J/m², or less if those elements reacted in turn"]}, "run_times": ["structure search with the learned potential PET-MAD, 5 runs (107 to 228 atoms): 722 to 1,349 s each on 16 vCPUs (AMD EPYC).", "r²SCAN relaxation in our DFT code, 4 runs (107 to 228 atoms): 120 to 480 s each on 16 vCPUs (AMD EPYC).", "r²SCAN single point in our DFT code (182 atoms): 1,653 s on 16 vCPUs (AMD EPYC).", "r²SCAN single point in our DFT code, 2 runs (224 to 228 atoms): 143 to 329 s each on 60 vCPUs (AMD EPYC, Intel Xeon).", "r²SCAN single point in our DFT code (107 atoms): 128 s on 16 vCPUs (AMD EPYC)."]}